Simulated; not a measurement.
{"formula": "K2Zn3SnP4", "space_group": "Cm", "property": "Mössbauer parameters", "of": {"nucleus": "119Sn"}, "method": {"name": "r²SCAN", "program": "dft", "known_error": "In our tests its isomer shifts missed 27 measured ones by 0.12 mm/s on average, and its splittings were typically a quarter off, and too large for tin(II)."}, "notes": ["The parameters are for atoms at rest. Velocities are for the γ ray of 23.87 keV. The splitting has the sign of eQVzz, for the excited level's tabulated quadrupole moment Q of −132 mb (Stone, IAEA, INDC(NDS)-0833, 2021).", "The isomer shift is against CaSnO₃ or SnO₂, from the density at the nucleus by a straight line that is fitted to the measured shifts of 27 sites. How well it ranks similar crystals hasn't been tested.", "Spin–orbit coupling is left out, which can move the gradients at and beside Sn. In our tests it moved some heavy elements' by next to nothing, and Bi's in Bi₂Se₃ by over half."], "caution": "The crystal's structure or ground state is in some doubt; see the notes after the results.", "values": {"sites": {"Sn": {"isomer_shift_mm_per_s": 1.61, "quadrupole_splitting_mm_per_s": 0.49, "Vzz_1e21_V_per_m2": -5.88, "asymmetry": 0.06, "Vzz_axis": "towards a neighbouring P"}}}, "structure": {"cell": {"a": 17.607, "b": 4.052, "c": 7.01, "beta": 113.31}, "sites": [["K", "2a", 0, 0, 0], ["K", "2a", 0.4927, 0, 0.5], ["Zn", "2a", 0.1599, 0, 0.82], ["Zn", "2a", 0.2923, 0, 0.6175], ["Zn", "2a", 0.6685, 0, 0.3533], ["Sn", "2a", 0.804, 0, 0.1464], ["P", "2a", 0.1373, 0, 0.4731], ["P", "2a", 0.3543, 0, 0.0051], ["P", "2a", 0.6469, 0, 0.9861], ["P", "2a", 0.8482, 0, 0.5329]], "relaxed_in": "r²SCAN", "starting_structure": "a calculated one, made by putting other elements into a structure from the Materials Project or the Crystallography Open Database and relaxing it with the learned potential PET-OMat"}, "ground_state": {"method": "r²SCAN", "program": "dft", "energy_above_hull_meV_per_atom": 10, "magnetic_order": "none"}, "notes_on_the_results": {"notes": ["By Löwdin's projections, Sn's valence shell holds 1.26 s and 2.30 p electrons, of which the p orbital along the axis of Vzz holds 0.78 electrons, and the two across it 0.76 each on average. These counts move charge from anions to cations, so they compare only between sites with like neighbours, and to about 0.03 electron. In our tests an imbalance of under 0.2 electron followed the gradient poorly. In a few test crystals an s electron was worth about +3.6 mm/s of shift, and a p electron −0.4.", "The remaining notes are on the crystal's structure and ground state.", "In r²SCAN, a gap as narrow as this crystal's is often half the real one, or less."]}, "run_times": {"this_property": ["r²SCAN single point with electric field gradients (10 atoms, 200 k-points): 60 s on 4 vCPUs (Intel Xeon).", "r²SCAN single point (10 atoms, 200 k-points): 60 s on 4 vCPUs (Intel Xeon).", "Together these used 8.0 vCPU-minutes."]}}